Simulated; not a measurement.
{"step": "Ta(NH3)I* → TaI* + NH3*", "face": "ε-TaN(10-11)", "about": "Part of a network of reactions for the thermal atomic layer deposition of TaN on itself. The slab was cut from the crystal at rev-vdW-DF2's lattice (a = 5.210, c = 2.913 Å), and is 9.2 Å thick, with its lowest 58% of atoms held and N outermost. In rev-vdW-DF2 it had the lowest surface energy of 12 endings with the film's own formula, of 4 low-index faces that aren't polar, each in its smallest cell. In rev-vdW-DF2's tests of this slab with Cl, CO and an adatom, a finer k-mesh than the energies' moved an energy of adsorption by up to 0.02 eV (0.7%), a wider cell (where the site was the same) by 0.006 eV (0.3%), and more held layers by 0.03 eV (1.1%), where the percentages are of those energies' mean size. Vibrations are taken on a rigid slab, so by the reduced mass the stretch of a bond to one of its N, other than H's, can be a quarter or more too low. The film is taken to be this form of the crystal, though it may grow in another, or be amorphous.", "method": "Plane-wave PAW DFT in our DFT code. rev-vdW-DF2 made the structures and vibrations, from starts that learned potentials proposed, and r²SCAN+rVV10, optB88-vdW and RPBE are single points on those structures. optB88-vdW is close kin to rev-vdW-DF2, so their agreement shows little, and RPBE has no dispersion, so it binds large fragments too weakly. A star marks what is adsorbed. Each fragment is alone in its cell on a clean face, where a film that grows is crowded and rough. Energies are electronic, with no zero-point energy unless they say so. The slab is Ta48N48, with its lowest 56 atoms held, in a cell of 1.12 nm² by 27.5 Å, with a dipole correction. Its k-mesh is 2×2 shifted for structures and 3×3 shifted for energies, which are extrapolated from a Gaussian smearing of 0.2 eV. Each energy had a search for lower electronic states. rev-vdW-DF2's also tested for a magnet, and the other methods have spin only where it found one. Wavenumbers are with the slab held still, so by the reduced mass the stretch of a bond to one of its atoms is too low, by up to about half where that atom is much the lighter. Reactants and products are each at their lowest found, and apart, from runs that aren't among those timed here. Atoms count as bonded within 1.22 times the sum of their covalent radii plus 0.1 Å, and hollows of different stacking aren't told apart.", "search": "The learned potential PET-MAD began 18 scans and 40 guesses with the bonds half made, and refined the lowest, which it also tried at 24 other places. Another learned potential climbed from 32 copies of the lowest tops. DFT tried 2 of the lowest paths, and a lower one may exist. Moves between sites and conformers are taken to be faster than the step. One calculator jumped between all these structures, which is the likely cause of any warning on its trajectory's energy.", "known_errors": ["Against 15 barriers of small molecules on Ru, Rh, Ir and NiAl, derived from measurements (three are those of functionals that match molecular beams, one of them RPBE), the mean absolute error was 0.41 eV (46% of the mean size) in rev-vdW-DF2, 0.50 (55%) in r²SCAN+rVV10, 0.35 (39%) in optB88-vdW and 0.16 (18%) in RPBE. On average rev-vdW-DF2 put the 7 from the gas 0.56 eV (77%) too low, the 5 splittings on the surface 0.29 eV (31%) too low and the 3 recombinations 0.28 eV (22%) too high. In rev-vdW-DF2, 29 differences between them of over 0.2 eV (0.87 on average) were 58% off, and 86% had the right sign. So rev-vdW-DF2 missed our pass mark (0.2 eV and 25%, with differences under 50% off and 85% right in sign). RPBE met it. Trends between faces are barely tested. No measured case had a halogen, a precursor or a large ligand, or was on Mo or a silicide.", "In all 26 whole reactions that were checked against tabulated enthalpies (of metal halides, carbonyls and RuO₄), all four methods put the way from the gaseous precursor to the film too far uphill, by a mean 1.6 to 1.9 eV a molecule (47% to 57% of the mean size). Their spread doesn't show this error, and how it's shared among the steps is unknown.", "A random 162 steps were searched again on PET-MAD alone, about three times as hard and from another seed. In rev-vdW-DF2 its top was over 0.1 eV lower (about 14% of a typical barrier) in 24, and that much higher in 11. Only 10 of the lower ones were converged saddles that lead to the products, and those were at most 0.5 eV lower.", "As a test of the program alone, VASP made r²SCAN+rVV10 single points on the same structures for 1099 steps of smaller fragments without spin. Its barriers differed from our DFT code's by a mean 0.004 eV (0.6% of their mean size), and by at most 0.03."], "outcome": "The top is a saddle that was converged on DFT's forces, with a negative curvature along its mode. DFT relaxations from its two sides gave the structures before and after it. Those could stop at 0.05 eV/Å, so either may be a shelf and no true minimum.", "top_above_the_reactants_eV": {"r²SCAN+rVV10": 0.66, "optB88-vdW": 0.65, "RPBE": 0.58}, "reaction_energy_eV": {"rev-vdW-DF2": -0.27, "r²SCAN+rVV10": -0.32, "optB88-vdW": -0.29, "RPBE": -0.4, "range": "0.13 eV, 41% of their mean size (0.05 eV without RPBE)", "signs": "agree"}, "rates": {"about": "By transition-state theory, at kT/h over the highest in free energy of the top and the two sides, with no tunnelling, diffusion or count of equivalent paths. Where two fragments meet, a constant is per site, and is to be multiplied by both coverages. The adsorbate's atoms vibrate harmonically on a rigid slab, with imaginary modes and those under 50 cm⁻¹ raised to that, which understates the entropy of what is loosely bound.", "°C": [200, 300, 400], "forward": {"rev-vdW-DF2_zero_point_change_to_the_top_eV": -0.02, "rev-vdW-DF2_prefactor_over_the_top_at_300_°C_per_s": "1.0e+12", "log10_rate_constant_per_s": {"rev-vdW-DF2": [5.0, 6.3, 7.1], "r²SCAN+rVV10": [5.2, 6.4, 7.2], "optB88-vdW": [5.2, 6.4, 7.3], "RPBE": [6.1, 7.1, 7.8], "range": [1.1, 0.8, 0.7], "range_without_RPBE": [0.2, 0.1, 0.2]}}, "backward": {"rev-vdW-DF2_zero_point_change_to_the_top_eV": -0.03, "rev-vdW-DF2_prefactor_over_the_top_at_300_°C_per_s": "2.4e+12", "log10_rate_constant_per_s": {"rev-vdW-DF2": [2.7, 4.4, 5.6], "r²SCAN+rVV10": [2.3, 4.1, 5.4], "optB88-vdW": [2.6, 4.3, 5.6], "RPBE": [2.3, 4.1, 5.3], "range": [0.4, 0.3, 0.3], "range_without_RPBE": [0.4, 0.3, 0.2]}}}, "in_rev-vdW-DF2": {"apart": {"Ta(NH3)I*": "Ta to 2 N and 4 Ta; I to 1 Ta", "TaI*": "Ta to 2 N and 4 Ta", "NH3*": "N to 1 Ta"}, "along_the_path": {"before": {"eV_against_the_top_on_the_structures_mesh": -0.56, "parting_Ta1–N3_Å": 2.31, "bonded": "Ta to 2 N and 4 Ta"}, "top": {"eV_against_the_top_on_the_structures_mesh": 0.0, "parting_Ta1–N3_Å": 3.17, "bonded": "Ta to 2 N and 4 Ta; N to 1 Ta"}, "after": {"eV_against_the_top_on_the_structures_mesh": -1.07, "parting_Ta1–N3_Å": 5.32, "bonded": "Ta to 2 N and 4 Ta; N to 1 Ta"}}, "at_the_top": {"bonds_to_the_slab_Å": {"Ta1–N(s)": [1.97, 2.04], "Ta1–Ta(s)": [2.83, 2.87, 3.03, 3.4], "N3–Ta(s)": [2.44]}, "own_bonds_Å": {"Ta1–I2": 2.72, "N3–H4": 1.03, "N3–H5": 1.03, "N3–H6": 1.03}, "bader_charge_e": 0.65, "bader_charges_e": {"Ta1": 1.19, "I2": -0.55, "N3": -1.13, "H4": 0.38, "H5": 0.37, "H6": 0.39}, "work_function_eV": {"clean": 4.28, "with_it": 4.24}, "d_band_centre_of_the_bonded_atoms_when_clean_eV": 0.95, "largest_move_of_a_slab_atom_Å": 0.18, "wavenumbers_cm-1": "45i 17 67 91 100 117 149 162 221 260 525 578 1192 1551 1582 3189 3325 3401", "structure_Å": "Ta1 0.00 0.00 0.98; I2 0.12 0.07 3.69; N3 0.80 3.00 1.59; H4 1.82 3.06 1.72; H5 0.44 2.38 2.33; H6 0.37 3.92 1.78; Ta(s) -1.70 0.29 -1.27; Ta(s) 0.31 -2.39 -0.86; Ta(s) 0.27 2.89 -0.79; N(s) 0.39 0.83 -0.85; Ta(s) 2.46 0.16 -0.49; N(s) -1.22 -1.32 0.17"}}, "run_times": ["a search for a fragment's poses with the learned potential PET-MAD (102 atoms): 1,289 s on 16 vCPUs (Intel Xeon).", "a search for a step's saddles with the learned potential PET-MAD (102 atoms): 1,785 s on 16 vCPUs (Intel Xeon).", "rev-vdW-DF2 search for a saddle and its ends in our DFT code, with the learned potential PET-MAD choosing the steps, 2 runs (102 atoms): 1,464 to 1,662 s each on 16 vCPUs (AMD EPYC).", "rev-vdW-DF2 relaxation of a slab in our DFT code (96 atoms): 72 s on 16 vCPUs (AMD EPYC).", "rev-vdW-DF2 single point on a slab in our DFT code, with a search for lower electronic states, 3 runs (96 to 102 atoms): 88 to 858 s each on 16 vCPUs (AMD EPYC, Intel Xeon).", "r²SCAN+rVV10 single point on a slab in our DFT code, with a search for lower electronic states, 2 runs (96 to 102 atoms): 280 to 390 s each on 16 vCPUs (AMD EPYC, Intel Xeon).", "optB88-vdW single point on a slab in our DFT code, with a search for lower electronic states, 2 runs (96 to 102 atoms): 127 to 313 s each on 16 vCPUs (Intel Xeon).", "RPBE single point on a slab in our DFT code, with a search for lower electronic states, 2 runs (96 to 102 atoms): 103 to 136 s each on 16 vCPUs (Intel Xeon).", "searches for saddles and their ends with a learned potential, and not DFT (102 atoms): 39 s on one shared H100.", "rev-vdW-DF2 force constants of an adsorbate by finite differences in our DFT code (102 atoms): 1,859 s on 16 vCPUs (Intel Xeon)."]}